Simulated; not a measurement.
{"formula": "ZrPd6Ag", "space_group": "P4/mmm", "property": "Bader charges", "method": {"name": "r²SCAN, with Bader's analysis of the density", "program": "our DFT code", "known_error": "In our tests on over 100 crystals, our DFT code's and VASP's mean charges of an element differed by 0.01 e in the median, and by about 0.3 e at most, in perchlorates, where our DFT code's match a calculation with all the electrons."}, "notes": ["Sites are numbered by element in the order of the structure's list, and are given only where an element's atoms differ by 0.05 e or more.", "A Bader charge is not an oxidation state: in a salt it's usually smaller, and in an alloy it also counts how the atoms share the space.", "Our own script averages the atoms' charges, and gives any maximum of the density on a bond between two like atoms of a non-metal or metalloid to those atoms.", "Electrons between the atoms, as in an electride, count as an atom's unless the density has a maximum there."], "caution": "The crystal's structure or ground state is in some doubt; see the notes after the results.", "structure": {"cell": {"a": 3.977, "c": 7.98}, "sites": [["Zr", "1a", 0, 0, 0], ["Pd", "1c", 0.5, 0.5, 0], ["Pd", "1d", 0.5, 0.5, 0.5], ["Pd", "4i", 0, 0.5, 0.2466], ["Ag", "1b", 0, 0, 0.5]], "relaxed_in": "r²SCAN", "starting_structure": "a calculated one from the Alexandria database"}, "values": {"mean_charges_e": {"Zr": 1.84, "Pd": -0.33, "Ag": 0.12}, "charges_of_unlike_sites_e": {"Pd1": -0.51, "Pd2": -0.11, "Pd3": -0.34}, "mean_basin_volumes_Å3": {"Zr": 12.2, "Pd": 16.4, "Ag": 15.4}}, "ground_state": {"method": "r²SCAN", "program": "our DFT code", "energy_above_hull_meV_per_atom": 17, "magnetic_order": "none"}, "notes_on_the_results": {"notes": ["The remaining notes are on the crystal's structure and ground state.", "Another structure of this formula, one built by analogy with a form of ZrPd₆Cu, in space group P4/mmm too but with its atoms arranged differently, lies 8 meV per atom below the crystal."]}, "run_times": {"this_property": ["Our DFT code, r²SCAN single point with Bader charges (8 atoms, 726 k-points): 18 s on 4 vCPUs (AMD EPYC)."]}}